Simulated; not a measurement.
{"formula": "RbV2SbO8", "space_group": "Pnma", "property": "orbital make-up of the electronic states", "method": {"name": "r²SCAN, with Löwdin's projections of the states", "program": "our DFT code", "known_error": "In our tests on 61 crystals, our DFT code and VASP agreed within 0.05 eV on a centre and 1 point on a share nine times in ten, but another choice of orbitals often changes a share by 10 to 60% of itself, and typically moves a centre by 0.1 eV, or by 0.3 for an early metal's d and 0.7 for a metal's p."}, "notes": ["Our DFT code projects the states on free atoms' orbitals, made orthogonal by Löwdin's method, and our own script averages over energy, so counts and shares are approximate.", "A shell's centre is the mean energy of the middle 80% of its filled states, over all its element's atoms, and its marks are the means around their 10% and 90% points. Its count includes its share of the bonds, so a formally empty shell has one too.", "What a shell has below the lowest energy that is counted, as in the 2s bands of N, O and F, is left out, so its count can be short.", "Energies are from the valence-band top, and states are counted down to −12 eV, or −17 for Rb 4p and Sb 5s. A shell may have gaps between its marks, so its centre is a mean and needn't be a level. Weight in a distant band can pull a mark far out, and the centre too.", "The shares of the highest filled and the lowest empty state are means over any states that are degenerate with them. Those within 0.3 eV can differ, since a flatter band nearby can outweigh that state.", "The rest of the states lies in shells that aren't named, such as most elements' outer s, or in no orbital, as between the atoms. Most metals' empty p shells aren't projected on, so their neighbours' counts and shares take in part of that weight.", "These states are calculated without spin–orbit coupling, which would split Rb 4p and Sb 5p.", "The remaining notes are on the crystal's structure and ground state.", "In a chromate or an alkali metal's vanadate, the gap in r²SCAN can be too wide, as four were by 15 to 23% in our tests."], "structure": {"cell": {"a": 14.912, "b": 5.563, "c": 8.754}, "sites": [["Rb", "4c", 0.1118, 0.25, 0.0511], ["V", "4c", 0.2164, 0.25, 0.4823], ["V", "4c", 0.4784, 0.25, 0.7952], ["Sb", "4c", 0.3752, 0.25, 0.1734], ["O", "4c", 0.1315, 0.25, 0.3718], ["O", "4c", 0.3156, 0.25, 0.3744], ["O", "4c", 0.3945, 0.25, 0.6801], ["O", "4c", 0.4448, 0.25, 0.9827], ["O", "8d", 0.0437, 0.5022, 0.7561], ["O", "8d", 0.2105, 0.508, 0.5978]], "relaxed_in": "r²SCAN", "starting_structure": "a measured one from the Crystallography Open Database"}, "values": {"filled_shells": {"Rb 4p": {"electrons_per_atom": 6.0, "centre_eV": -7.87, "lower_mark_eV": -8.0, "upper_mark_eV": -7.7}, "V 3d": {"electrons_per_atom": 2.9, "centre_eV": -2.82, "lower_mark_eV": -4.7, "upper_mark_eV": -1.5}, "Sb 5s": {"electrons_per_atom": 0.6, "centre_eV": -7.86, "lower_mark_eV": -8.1, "upper_mark_eV": -7.2}, "Sb 5p": {"electrons_per_atom": 1.0, "centre_eV": -4.81, "lower_mark_eV": -5.0, "upper_mark_eV": -3.0}, "O 2p": {"electrons_per_atom": 4.9, "centre_eV": -1.94, "lower_mark_eV": -4.5, "upper_mark_eV": -0.4}}, "shares_within_0.3_eV_of_the_valence_band_top_percent": {"O 2p": 98, "V 3d": 1, "the rest": 1}, "shares_within_0.3_eV_of_the_conduction_band_bottom_percent": {"V 3d": 57, "O 2p": 21, "Sb 5s": 12, "Sb 5p": 1, "the rest": 10}, "shares_of_the_highest_filled_state_percent": {"O 2p": 99, "the rest": 1}, "shares_of_the_lowest_empty_state_percent": {"V 3d": 57, "O 2p": 19, "Sb 5s": 13, "Sb 5p": 1, "the rest": 10}}, "ground_state": {"method": "r²SCAN", "program": "our DFT code", "energy_above_hull_meV_per_atom": 0, "magnetic_order": "none"}, "notes_on_the_results": {"notes": ["The highest energy at which Rb 4p holds most of the states is −7.76 eV, with no empty range between that and the next filled states."]}, "run_times": {"this_property": ["Our DFT code, r²SCAN single point with density of states (48 atoms, 45 k-points, 280-point k-mesh for the density of states): 2.5 min on 16 vCPUs (AMD EPYC)."]}}